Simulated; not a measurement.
{"formula": "Sb2Se", "space_group": "P2/m", "property": "orbital make-up of the electronic states", "method": {"name": "r²SCAN+rVV10, with Löwdin's projections of the states", "program": "our DFT code", "known_error": "In our tests on 61 crystals, our DFT code and VASP agreed within 0.05 eV on a centre and 1 point on a share nine times in ten, but another choice of orbitals often changes a share by 10 to 60% of itself, and typically moves a centre by 0.1 eV, or by 0.3 for an early metal's d and 0.7 for a metal's p."}, "notes": ["Our DFT code projects the states on free atoms' orbitals, made orthogonal by Löwdin's method, and our own script averages over energy, so counts and shares are approximate.", "A shell's centre is the mean energy of the middle 80% of its filled states, over all its element's atoms, and its marks are the means around their 10% and 90% points. Its count includes its share of the bonds, so a formally empty shell has one too.", "Energies are from the Fermi level, and states are counted down to −17 eV. A shell may have gaps between its marks, so its centre is a mean and needn't be a level. Weight in a distant band can pull a mark far out, and the centre too.", "Densities of states are of both spins, and are converged to about 5%, except beside narrow peaks and in dips. Those at the Fermi level are averaged over about 0.1 eV, so beside a steep edge they take in its tail.", "The rest of the states lies in shells that aren't named, such as most elements' outer s, or in no orbital, as between the atoms.", "These states are calculated without spin–orbit coupling, which would split Sb 5p and Se 4p."], "caution": "The crystal's structure or ground state is in some doubt; see the notes after the results.", "values": {"filled_shells": {"Sb 5s": {"electrons_per_atom": 1.8, "centre_eV": -9.18, "lower_mark_eV": -11.8, "upper_mark_eV": -3.4}, "Sb 5p": {"electrons_per_atom": 3.0, "centre_eV": -3.53, "lower_mark_eV": null, "upper_mark_eV": -0.8}, "Se 4p": {"electrons_per_atom": 4.4, "centre_eV": -3.46, "lower_mark_eV": -6.8, "upper_mark_eV": -1.2}}, "states_at_the_fermi_level_per_eV_per_atom": 0.36, "mean_states_per_eV_per_atom_in_ranges_from_the_fermi_level": {"−1.5 to 0 eV": 0.43, "−0.3 to 0 eV": 0.42, "0 to 0.3 eV": 0.36, "0 to 1.5 eV": 0.44}, "shares_at_the_fermi_level_percent": {"Sb 5p": 67, "Se 4p": 19, "Sb 5s": 9, "the rest": 6}, "states_at_the_fermi_level_per_eV_per_atom_of_its_element": {"Sb 5s": 0.048, "Sb 5p": 0.36, "Se 4p": 0.2}}, "structure": {"cell": {"a": 5.235, "b": 4.25, "c": 7.362, "beta": 91.82}, "sites": [["Sb", "1a", 0, 0, 0], ["Sb", "1f", 0, 0.5, 0.5], ["Sb", "2m", 0.3499, 0, 0.6705], ["Se", "2n", 0.2939, 0.5, 0.1771]], "relaxed_in": "r²SCAN+rVV10", "starting_structure": "a calculated one from the Alexandria database"}, "ground_state": {"method": "r²SCAN+rVV10", "program": "our DFT code", "energy_above_hull_meV_per_atom": 104, "magnetic_order": "none"}, "notes_on_the_results": {"notes": ["Part of Sb 5p lies far down, among the s bands, which pull its lower mark down to −8.9 eV, so that isn't given as a value.", "Within 1.5 eV of the Fermi level the density of states, per eV and atom and averaged over about 0.1 eV, is highest (0.63) at the lower end of that range. Within 1.5 eV of the Fermi level it is lowest (0.29) at −1.05 eV.", "The remaining notes are on the crystal's structure and ground state.", "Another structure of this formula, one built by analogy with a form of Sb₂Te, in space group P-3m1, whose strongest bonds, judged by their lengths, form layers, lies 82 meV per atom below the crystal."]}, "run_times": {"this_property": ["Our DFT code, r²SCAN+rVV10 single point with density of states (6 atoms, 315 k-points, 1,872-point k-mesh for the density of states): 50 s on 16 vCPUs (Intel Xeon)."]}}